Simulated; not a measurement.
{"formula": "PtS2", "space_group": "R-3m", "property": "point defect", "of": {"defect": "interstitial Li"}, "method": {"name": "DD-RSH-CAM supercell at one k-point, with the atoms held where r²SCAN+rVV10 left them after a search in PBEsol, and corrected for its size", "program": "VASP 6.6.1, with our DFT code for the band gap and the permittivities, our DFT code for the step to the valence-band top, and pydefect 0.10.1 for the correction", "known_error": "This sort of defect wasn't checked systematically, but donors' levels deeper than 0.1 eV were 0.4 eV from measured ones on average, and anion vacancies' 0.2 eV. Any check of this hybrid's levels against measurement, here or in the notes, used r²SCAN's step from the supercell's highest filled level to the valence-band top. None was repeated with the hybrid's own step, which is used here. That step is calculated in our DFT code, and is taken to be the same in VASP."}, "notes": ["Charges from +1 to −3 were calculated, in a supercell of 48 atoms whose images lie 10.2 Å apart. There, at one mean-value k-point, away from Γ, VASP relaxed nine defect structures with PBEsol, and then, with r²SCAN+rVV10, the best at each charge that the defect held. A relaxation stops, often at its first step in the second functional, once it is predicted to gain under 4 meV more in the first or 8 meV in the second, and that gain is counted. One that runs out of steps may have up to 50 meV left. The size correction (after Kumagai and Oba) uses a static permittivity of 4.1 to 13.3 by axis.", "Only its likeliest places were calculated, so a lower one may have been missed. Only the nearest neighbours are listed, so longer bonds may be left out.", "The remaining notes are on the crystal's structure and ground state.", "The gap in r²SCAN+rVV10 is typically 20 to 30% too narrow, by our tests."], "structure": {"cell": {"a": 3.523, "c": 18.561}, "sites": [["Pt", "3a", 0, 0, 0], ["S", "6c", 0, 0, 0.4005]], "relaxed_in": "r²SCAN+rVV10", "starting_structure": "a calculated one from the Alexandria database"}, "values": {"host_band_gap_eV": 2.14, "stable_charges": [1, 0], "further_charges_may_be_stable": true, "transition_levels": [{"charges": "+1/0", "above_valence_band_eV": 1.92, "below_conduction_band_eV": 0.23}]}, "ground_state": {"method": "r²SCAN+rVV10", "program": "our DFT code", "energy_above_hull_meV_per_atom": 38, "magnetic_order": "none"}, "notes_on_the_results": {"notes": ["VASP then ran DD-RSH-CAM on two of the defect's structures and on the perfect cell, with the atoms held. Those are the states that were stable in r²SCAN or might become so, and the hybrid hasn't tested any other charge. The valence-band top is the perfect cell's highest level, moved by DD-RSH-CAM's own step from its k-point to the true top, and the gap of 2.1 eV is DD-RSH-CAM's by our DFT code. These values leave out spin–orbit coupling, which widens the ground state's gap by 0.03 eV. The step from the perfect cell's highest filled level to the valence-band top is 0.17 eV, by two DD-RSH-CAM runs in our DFT code on r²SCAN+rVV10's structures: the perfect supercell at its one k-point, and the crystal's own cell on a k-mesh. Having only one k-point shifts that level, usually downwards through the exact exchange, and counting the step from it cancels that error. DD-RSH-CAM's share of exact exchange falls from 100% at short range to 11% at long range, which is the inverse of the crystal's electronic permittivity, and is half way between at 0.4 Å. Where a band edge is made of d levels whose shell isn't full, DD-RSH-CAM's gap can be far too wide: by 1 to 3 eV in the monoxides from MnO to NiO (Liu et al., 2020, J. Phys.: Condens. Matter 32, 015502). In our tests it is 0.7 eV too wide in TiO₂, whose shell is empty, and in LiCoO₂, whose cobalt has no moment, it is 6.5 eV where HSE06 gives 4.2.", "As the Fermi level rises through the gap, the defect's charge goes from +1 to 0. (+1/0) lies 1.92 eV above the valence-band top and 0.23 eV below the conduction-band bottom. No negative state was found to be stable in the gap (but no starting structure put a second electron into the first one's distortion).", "Counting from the valence-band top, the study from r²SCAN+rVV10's energies, in HSE06's gap of 2.1 eV, has (+1/0) at 1.97 eV. That puts (+1/0) 0.10 eV below HSE06's conduction-band bottom. That study's energy at a charge of 0 isn't plain r²SCAN's, whose self-interaction tends to spread a carrier. The trapped electron's energy is taken from its orbital, as calculated in the same structure without that carrier. Not all of that study's levels are settled.", "At a charge of +1, it has 6 S at 2.65 to 2.85 Å and 1 Pt at 3.01 Å. At a charge of 0, with one unpaired electron and 68% of the atoms' spin on one Pt and one S, it has 6 S at 2.56 to 3.01 Å and 1 Pt at 2.84 Å.", "The remaining notes are on the crystal's structure and ground state.", "The crystal lies 38 meV per atom above another structure of this formula, a measured one (COD 1541044) in space group P-3m1."]}, "run_times": {"this_property": ["Our DFT code, r²SCAN DFPT permittivity and Born charges with their ground state (3 atoms, 256 k-points, further k-points of its own for the field's response): 28 s on 4 vCPUs (AMD EPYC).", "Our DFT code, RPA@r²SCAN dielectric matrix at one q-point with its ground state (3 atoms, 16 k-points, 597 empty bands, 150 eV screening cutoff): 5 s on 4 vCPUs (AMD EPYC).", "Our DFT code, DD-RSH-CAM single point (3 atoms, 256 k-points): 17 s on 16 vCPUs (AMD EPYC).", "Our DFT code, DD-RSH-CAM's screened stand-in single point with band energies (3 atoms, 256 k-points, bands at 5 k-points): 33 s on 16 vCPUs (AMD EPYC).", "Our DFT code, r²SCAN single point, 2 runs (3 atoms): 3 s (196 k-points) and 5 s (578 k-points) on 4 vCPUs (AMD EPYC).", "Our DFT code, r²SCAN single point with band energies, 3 runs (3 atoms, 196 k-points): from 3 s (bands at 100 k-points) to 5 s (bands at 70 k-points) on 4 vCPUs (AMD EPYC), summing to 11 s.", "Our DFT code, HSE06 single point with band energies (3 atoms, 196 k-points, bands at 6 k-points): 31 s on 16 vCPUs (AMD EPYC).", "Our DFT code, r²SCAN single point with band energies (3 atoms, 256 k-points, bands at 4 k-points): 5 s on 4 vCPUs (AMD EPYC).", "Our DFT code, r²SCAN DFPT Γ-point phonons, permittivity and Born charges with their ground state (3 atoms, 256 k-points, further k-points of its own for the field's response): 29 s on 4 vCPUs (AMD EPYC).", "pydefect, finite-size charge corrections, 16 runs: 2 to 3 s each on 4 vCPUs, summing to 37 s.", "Our DFT code, DD-RSH-CAM single point of the perfect supercell for the step to the valence-band top (48 atoms, 1 k-point): 40 s on 16 vCPUs (Intel Xeon).", "Our DFT code, DD-RSH-CAM single point with band edges for the step to the valence-band top (3 atoms, 256 k-points): 25 s on 16 vCPUs (Intel Xeon).", "Its runs, timed or not, include those on the perfect crystal, and the semilocal search for the defect's structures."]}}